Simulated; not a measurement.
{"formula": "Hf2Au8Al", "space_group": "Immm", "property": "relaxed structure and formation energy", "method": {"name": "r²SCAN", "program": "our DFT code", "known_error": "On alloys and other crystals with few anions or none in our tests, it missed measured formation enthalpies by 0.05 eV per atom and volumes by 1.5% on average. Its competing phases and elements may have used any of our builds. Put on one zero, their energies agreed within 0.13 meV per atom in nine of ten, but about one magnetic run in fifty ended in another state."}, "notes": ["A learned potential took the relaxation's first steps, and DFT finished it. No distortion of lower symmetry was looked for, except any that an order of spins or orbitals brings, so the crystal may be unstable against one.", "The values with spin–orbit coupling rest on a further run, with no atom moved. All the others leave it out. In our tests on six compounds, our DFT code and VASP differed by 0.01 eV per atom on average in the coupling's effect on the formation energy.", "The hull is built from a list of measured and predicted phases of these elements, in the same method. Most of those were relaxed by a learned potential and then loosely by DFT, which in a few left the potential's cell as it was.", "In our tests the cohesive energies of 22 transition metals missed by 0.4 eV per atom on average, and a compound carries its elements' errors in proportion.", "The states at the Fermi level are averaged over about 0.1 eV.", "A label such as Au1 counts that element's sites, in the structure's order.", "The formation energy is relative to hcp Hf, fcc Au and fcc Al.", "Our list of phases has no other structure of this formula, so none was compared."], "structure": {"cell": {"a": 4.737, "b": 6.642, "c": 12.623}, "sites": [["Hf", "4i", 0, 0, 0.2017], ["Au", "4g", 0, 0.2128, 0], ["Au", "4j", 0.5, 0, 0.3314], ["Au", "8l", 0, 0.2866, 0.3677], ["Al", "2c", 0.5, 0.5, 0]], "relaxed_in": "r²SCAN", "before_relaxation": {"source": "a calculated one from the Alexandria database", "space_group": "Immm", "cell": {"a": 4.771, "b": 6.683, "c": 12.771}, "sites": [["Hf", "4i", 0, 0, 0.2006], ["Au", "4g", 0, 0.2137, 0], ["Au", "4j", 0.5, 0, 0.3305], ["Au", "8l", 0, 0.285, 0.367], ["Al", "2c", 0.5, 0.5, 0]]}}, "values": {"formation_energy_eV_per_atom": -0.401, "energy_above_hull_meV_per_atom": 57, "cohesive_energy_eV_per_atom": 4.37, "band_gap_eV": 0.0, "states_at_fermi_level_per_eV_per_atom": 0.28, "unenhanced_sommerfeld_coefficient_mJ_per_K2_per_mol_of_atoms": 0.66, "density_g_per_cm3": 16.39, "volume_Å3_per_atom": 18.05, "magnetic_order": "none", "formation_energy_with_spin_orbit_eV_per_atom": -0.423, "band_gap_with_spin_orbit_eV": 0.0, "states_at_fermi_level_with_spin_orbit_per_eV_per_atom": 0.28, "dimensions_of_bonding": 3, "is_polar": false, "nearest_neighbours_Å": {"Au–Al": 2.53, "Au–Au": 2.83, "Hf–Au": 2.83}, "neighbours": {"Hf": "12 Au (10 at 2.83 to 2.91 and 2 at 3.35 Å)", "Au1": "7 Au (1 at 2.83, 2 at 2.86 and 4 at 2.90 Å), 2 Hf at 2.91 Å and 2 Al at 3.04 Å", "Au2": "8 Au (2 at 2.86, 2 at 2.89 and 4 at 3.07 Å), 4 Hf (2 at 2.88 and 2 at 3.35 Å) and 2 Al at 3.18 Å", "Au3": "1 Al at 2.53 Å, 3 Hf (1 at 2.83 and 2 at 2.90 Å) and 6 Au at 2.83 to 3.07 Å", "Al": "12 Au (4 at 2.53, 4 at 3.04 and 4 at 3.18 Å) [distorted cuboctahedron]"}, "shortest_distances_of_other_pairs_Å": {"Hf–Al": 3.77}, "lowest_mixture_of_other_formulas": [{"formula": "HfAu3", "space_group": "Pmmn", "share_of_atoms": 0.636, "formation_energy_eV_per_atom": -0.505, "structure_is_from": "the Materials Project"}, {"formula": "Au7Al4", "space_group": "P2_1/m", "share_of_atoms": 0.25, "formation_energy_eV_per_atom": -0.349, "structure_is_from": "our own calculations"}, {"formula": "HfAu4", "space_group": "Pnma", "share_of_atoms": 0.114, "formation_energy_eV_per_atom": -0.433, "structure_is_by_analogy": true}], "energy_above_that_mixture_meV_per_atom": 57}, "notes_on_the_results": {"notes": ["No lower state came from starting with parallel spins."]}, "run_times": {"relaxation_and_ground_state": ["The learned potential PET-MAD, first guess at the structure, which DFT may not use (11 atoms): 14 s on 4 vCPUs (AMD EPYC).", "Our DFT code, r²SCAN single point, 5 runs (11 atoms): from 18 s (160 k-points, light settings) to 53 s (480 k-points) on 4 vCPUs (Intel Xeon), summing to 2.5 min.", "Our DFT code, r²SCAN relaxation (11 atoms, 192 k-points, 6 steps): 10 s on 16 vCPUs (Intel Xeon).", "Our DFT code, r²SCAN single point with band energies (11 atoms, 240 k-points, bands at 193 k-points): 22 s on 16 vCPUs (Intel Xeon).", "Our DFT code, r²SCAN single point with density of states (11 atoms, 135 k-points, 1,080-point k-mesh for the density of states): 15 s on 16 vCPUs (Intel Xeon).", "Our DFT code, r²SCAN+SOC single point with density of states (11 atoms, 135 k-points, 1,080-point k-mesh for the density of states): 69 s on 16 vCPUs (Intel Xeon).", "Together these used 42 vCPU-minutes."]}}